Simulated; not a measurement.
{"property": "formation energy and charge levels of a defect in a 2D semiconductor or insulator", "host": "monolayer GaS (GaSe type)", "formula": "GaS", "defect": "S on a site of Ga", "symbol": "S_Ga", "series": ["Atoms on a site of Ga, in monolayer GaS, with what is put in changing", "Monolayers with S on the site of a cation, with the host changing"], "method": "Plane-wave PAW DFT in our DFT code, on a free-standing monolayer that repeats only in its plane, with no symmetry and no vibrations. r²SCAN+rVV10 made 87 rough relaxations in a cell of 48 sites at one k-point, from different sites, remade bonds, random moves and net spins, and from the lowest neutral shapes among 120 relaxations in the learned potential PET-MAD and in another. r²SCAN+rVV10 relaxed the lowest few at each charge in the main cell of 144 sites at Γ, and HSE06, which has no dispersion here, relaxed the lowest few of those, and each charge's shape at the next. r²SCAN+rVV10 also tried HSE06's lowest. rev-vdW-DF2 relaxed only r²SCAN+rVV10's lowest, or failing that HSE06's. Each of these three functionals has its own lattice, which is held. Forces were brought under 0.025 eV/Å. The charges from −2 to +2 were tried. The screened hybrid is a single point on HSE06's structure. It is r²SCAN with a share of exact exchange that follows the sheet's calculated screening, from 15% at short range to 100% at long range. Spin–orbit coupling is only in the values that name it, which are single points with any moment along the normal. Each listed charge's lowest state in the main cell was tested by our DFT code's search for lower electronic states. A charged cell is corrected to a lone defect by our own form of the dielectric-slab correction (after Komsa and others, Phys. Rev. X 4, 031044), with r²SCAN+rVV10's static polarisabilities and the far atoms' potentials.", "lab_check_and_known_error": "This kind missed its lab check for levels, sites and ionisation energies, and passed it for the type of doping. The levels were measured by tunnelling in Mo and W dichalcogenides on substrates, while these sheets are free, and are themselves uncertain by 0.1 to 0.35 eV. With spin–orbit shifts added, HSE06's one-electron levels missed 21 measured depths by 0.30 eV on average (14% of the gap, against a mark of 10%), mostly by being shallower, and ordered 87% of clearly different pairs rightly. Its charge transition levels missed 12 by 0.29 eV (15%), the screened hybrid's by 0.27 (14%), and both ordered only 55% rightly. HSE06 had the measured type of doping in 24 of 26 cases, and the site, shape or spin in 10 of 14, some of them measured on thicker crystals, and two hosts' ionisation energies missed by 3% on average. Before doubtful measurements were set aside those were 25 of 29, 10 of 15 and, for three hosts, 6%. No formation energy was checked against a measurement. In r²SCAN+rVV10, and mostly in Mo and W dichalcogenides, a cell about twice as large moved formation energies and levels by 0.02 eV on average (under 1% of the mean energy or gap), though a shallow carrier's can move by 0.2. In that functional VASP repeated 49 formation energies to 0.02 eV on average (0.7% of their mean size), and 99 levels to under 0.01 eV (0.3% of the gap). In 59 cases from across this kind, a search with three times the starts found an HSE06 state that was over 0.1 eV lower (4% of a typical gap) at 10 of 195 charges, by up to 0.85 eV, though at none in a Mo or W dichalcogenide.", "definitions": "A defect counts as named while its guests stay near their sites and no other atom leaves its own by most of a bond. Other defects of the same atoms, such as swaps, weren't searched in full. Charge transition levels are thermodynamic, between the lowest shapes and spins found at each charge, and include the weakly screened energy of charging a sheet in vacuum. Of the band gaps, only the screened hybrid's and G₀W₀'s have that energy too, so a level just beyond another method's edge (a negative depth) can be inside a free sheet's gap. The screened hybrid's depths can be a few tenths of an eV too large, as its gap is mostly wider than G₀W₀'s and lacks spin–orbit coupling. A substrate or a dielectric would narrow the gap, and make donors and acceptors shallower. A carrier spreads over the cell if its mean weight on the outer half of the atoms is over 60% of that on all. A charge that is only such a carrier isn't counted, and a method that doesn't hold a charge has no value for its levels. A defect that is positive at mid-gap acts as a donor, and one that is negative as an acceptor, while a neutral one may still be a deep trap. There two charges are given where a level lies within 0.1 eV, and a neutral defect's spread carrier counts as given up. The screening length is 2π times the in-plane polarisability. One-electron levels are Kohn–Sham eigenvalues above that method's valence band, aligned by the far atoms with no charge correction. They're among the ten bands on either side of the last filled one, less those that spread over the cell. Without spin or spin–orbit coupling each holds two electrons. HSE06's solid reservoirs have r²SCAN+rVV10's cells, which are scaled to its own minimum unless they hold layers, chains or molecules. In a limit that is rich in one of the host's elements, the monolayer sets the other's, and no further compound is considered. A method in which the monolayer is unstable against its elements has no such limits. Heights count from the bent sheet, and nearest atoms are in Å from the defect's middle, with z along the normal. Moments are Hirshfeld's. A small v is a vacancy.", "notes": ["In HSE06 the level to the charge +2 lies well inside the valence band, and isn't listed.", "The charge -3 wasn't tried, and may be stable too."], "host_values": {"lattice_constants_Å": {"HSE06": [3.598], "r²SCAN+rVV10": [3.577], "rev-vdW-DF2": [3.61]}, "bonds_in_HSE06_Å": {"Ga–S": [2.33], "Ga–Ga": [2.46]}, "band_gap_eV": {"HSE06": 3.24, "screened hybrid": 4.29, "r²SCAN+rVV10": 2.81, "rev-vdW-DF2": 2.43, "r²SCAN+rVV10 with spin–orbit coupling": 2.8, "G₀W₀ from r²SCAN, on HSE06's structure": 4.25}, "valence_band_from_the_vacuum_eV": {"HSE06": -6.78, "screened hybrid": -7.34, "r²SCAN+rVV10": -6.49, "rev-vdW-DF2": -6.45, "r²SCAN+rVV10 with spin–orbit coupling": -6.49}, "static_screening_length_in_r²SCAN+rVV10_Å": 32.8, "carriers_trapped_by_the_perfect_sheet": {"about": "In the same cells and methods, the sheet with no defect was searched for a pair of holes or of electrons that traps itself, from joined atoms and broken bonds, and in HSE06 for a single carrier, from a few distortions. A positive depth means that they are lower trapped than in the band, and a negative one that the state is metastable. No barrier to trapping was calculated, and none of this was checked against a measurement.", "states": [{"carriers": "two electrons", "structure_in_HSE06": "Of the host's atoms, these have drawn together: Ga–Ga from 4.36 to 2.71 Å. Of the host's atoms, these have drawn apart: Ga–S from 2.33 to 3.26 Å and Ga–S from 2.33 to 3.27 Å.", "transition": "(0/-2)", "below_the_conduction_band_eV": {"HSE06": -0.64, "screened hybrid": -0.13, "r²SCAN+rVV10": -0.77}}, {"carriers": "a hole", "structure_in_HSE06": "No bond is made or broken. The largest moment is 0.12 μB, on Ga.", "transition": "(+1/0)", "above_the_valence_band_eV": {"HSE06": -0.27, "screened hybrid": 0.25}}, {"carriers": "two holes", "structure_in_HSE06": "Of the host's atoms, these have drawn apart: Ga–Ga from 2.46 to 4.32 Å.", "transition": "(+2/0)", "above_the_valence_band_eV": {"HSE06": -0.43, "screened hybrid": 0.01, "r²SCAN+rVV10": -0.83}}]}, "formation_energy_eV_per_formula_unit": {"HSE06": -1.55, "r²SCAN+rVV10": -1.46, "rev-vdW-DF2": -1.28}}, "formation_energy_when_neutral_eV": {"from α-S and solid Ga (Cmce)": {"HSE06": 3.39, "r²SCAN+rVV10": 3.33, "rev-vdW-DF2": 3.06}, "Ga-rich": {"HSE06": 4.94, "r²SCAN+rVV10": 4.79, "rev-vdW-DF2": 4.34}, "S-rich": {"HSE06": 1.84, "r²SCAN+rVV10": 1.86, "rev-vdW-DF2": 1.78}}, "charge_with_the_Fermi_level_at_mid_gap": {"HSE06": "-1", "screened hybrid": "-1", "r²SCAN+rVV10": "-1", "rev-vdW-DF2": "-1"}, "charges_stable_within_the_gap": {"HSE06": [1, 0, -1], "screened hybrid": [1, 0, -1, -2]}, "charge_transition_levels": [{"transition": "(+1/0)", "from_the_vacuum_eV": {"HSE06": -6.1, "screened hybrid": -6.26, "r²SCAN+rVV10": -6.22, "rev-vdW-DF2": -6.2, "r²SCAN+rVV10 with spin–orbit coupling": -6.22}, "above_the_valence_band_eV": {"HSE06": 0.67, "screened hybrid": 1.07, "r²SCAN+rVV10": 0.27, "rev-vdW-DF2": 0.25, "r²SCAN+rVV10 with spin–orbit coupling": 0.27}, "below_the_conduction_band_eV": {"HSE06": 2.56, "screened hybrid": 3.22, "r²SCAN+rVV10": 2.53, "rev-vdW-DF2": 2.18, "r²SCAN+rVV10 with spin–orbit coupling": 2.53}}, {"transition": "(0/-1)", "from_the_vacuum_eV": {"HSE06": -5.58, "screened hybrid": -5.6, "r²SCAN+rVV10": -5.54, "rev-vdW-DF2": -5.63, "r²SCAN+rVV10 with spin–orbit coupling": -5.54}, "above_the_valence_band_eV": {"HSE06": 1.19, "screened hybrid": 1.73, "r²SCAN+rVV10": 0.96, "rev-vdW-DF2": 0.82, "r²SCAN+rVV10 with spin–orbit coupling": 0.95}, "below_the_conduction_band_eV": {"HSE06": 2.05, "screened hybrid": 2.56, "r²SCAN+rVV10": 1.85, "rev-vdW-DF2": 1.61, "r²SCAN+rVV10 with spin–orbit coupling": 1.85}}, {"transition": "(-1/-2)", "from_the_vacuum_eV": {"HSE06": -3.45, "screened hybrid": -3.56, "r²SCAN+rVV10": -3.58, "rev-vdW-DF2": -3.68, "r²SCAN+rVV10 with spin–orbit coupling": -3.58}, "above_the_valence_band_eV": {"HSE06": 3.33, "screened hybrid": 3.77, "r²SCAN+rVV10": 2.91, "rev-vdW-DF2": 2.77, "r²SCAN+rVV10 with spin–orbit coupling": 2.91}, "below_the_conduction_band_eV": {"HSE06": -0.09, "screened hybrid": 0.52, "r²SCAN+rVV10": -0.11, "rev-vdW-DF2": -0.34, "r²SCAN+rVV10 with spin–orbit coupling": -0.11}}], "agreement_of_the_methods": "HSE06, r²SCAN+rVV10 and rev-vdW-DF2 agree on the sign of the formation energy from the elements, and span 0.33 eV, or 10% of the largest. HSE06, screened hybrid, r²SCAN+rVV10 and rev-vdW-DF2 agree on its charge at mid-gap. From the vacuum, the 4 functionals' (+1/0) levels span 0.16 eV, or 5% of HSE06's gap. From the vacuum, the 4 functionals' (0/-1) levels span 0.09 eV, or 3% of HSE06's gap. From the vacuum, the 4 functionals' (-1/-2) levels span 0.23 eV, or 7% of HSE06's gap.", "states": [{"charge": 1, "method": "HSE06", "net_spin_μB": 0, "structure": "One S lies 0.40 Å inwards and 0.85 Å sideways from a site of Ga, with 2 S at 2.07 Å. From it, that site's other neighbours are 1 Ga at 2.74 Å and 1 S at 3.39 Å.", "Bader_charges_e": ["S -0.16"], "one_electron_levels_in_the_gap_eV": {"HSE06": ["0.06: filled, 69% on S, 31% on Ga", "2.21: empty, 76% on S, 24% on Ga", "3.03: empty, 58% on Ga, 42% on S", "3.10: empty, 58% on Ga, 42% on S", "3.14: empty, 60% on Ga, 40% on S", "3.20: empty, 78% on S, 22% on Ga"], "r²SCAN+rVV10 with spin–orbit coupling": ["0.10 (×2): filled", "1.48 (×2): empty", "2.35 (×2): empty", "2.55 (×2): empty", "2.69 (×2): empty"]}, "charge_correction_eV": 0.8, "nearest_atoms": ["S 0.00 0.00 0.74", "S -0.63 1.50 2.02", "S 0.99 -1.30 2.02", "S -2.58 -1.49 2.37", "Ga -0.74 -0.43 -1.86", "Ga 1.20 2.80 1.19", "Ga 3.03 -0.36 1.19", "Ga -2.59 -3.47 1.34", "Ga -4.30 -0.51 1.34", "S -0.71 1.75 -2.32", "S 1.16 -1.49 -2.32", "Ga 1.17 2.76 -1.26", "Ga 2.98 -0.37 -1.26"], "next_states_found": [{"higher_by_eV": {"HSE06": 0.47}, "net_spin_μB": 2, "structure": "One S lies 0.29 Å inwards and 0.20 Å sideways from a site of Ga, with 1 S at 2.06 Å and 1 Ga at 2.42 Å. From it, that site's other neighbours are 2 S at 2.75 Å."}]}, {"charge": 0, "method": "HSE06", "net_spin_μB": 1, "structure": "One S lies 0.52 Å inwards and 0.76 Å sideways from a site of Ga, with 1 S at 2.06 Å and 1 Ga at 2.35 Å. From it, that site's other neighbours are 2 S at 2.67 and 3.44 Å. The sheet bends by 0.1 Å across the cell.", "largest_moments_μB": ["S 0.59", "S 0.21"], "Bader_charges_e": ["S -0.40"], "one_electron_levels_in_the_gap_eV": {"HSE06": ["0.19: up, filled, 75% on S, 25% on Ga", "3.15: up, empty, 65% on S, 35% on Ga", "0.20: down, filled, 76% on S, 24% on Ga", "1.49: down, empty, 87% on S, 13% on Ga"], "r²SCAN+rVV10 with spin–orbit coupling": ["0.28 (×2): filled", "0.93: empty", "2.45: empty", "2.57: empty"]}, "nearest_atoms": ["S 0.00 0.00 0.68", "S 1.02 -1.30 1.91", "Ga -0.56 -0.42 -1.57", "S -2.54 -1.47 2.49", "S -0.65 1.90 2.44", "Ga 3.04 -0.32 1.13", "Ga 1.13 2.84 1.28", "S -0.66 1.76 -2.25", "Ga -4.19 -0.43 1.41", "Ga 1.16 2.80 -1.18", "Ga -2.52 -3.39 1.35"]}, {"charge": -1, "method": "HSE06", "net_spin_μB": 0, "structure": "One S lies 0.62 Å inwards and 0.58 Å sideways from a site of Ga, with 1 S at 2.07 Å and 1 Ga at 2.27 Å. From it, that site's other neighbours are 2 S at 3.18 and 3.44 Å. The sheet bends by 0.2 Å across the cell.", "Bader_charges_e": ["S -0.47"], "one_electron_levels_in_the_gap_eV": {"HSE06": ["0.15 (×2): filled, 64% on S, 36% on Ga", "0.32: filled, 82% on S, 18% on Ga", "0.40: filled, 89% on S, 11% on Ga"], "r²SCAN+rVV10 with spin–orbit coupling": ["0.14 (×4): filled", "0.45 (×2): filled", "0.56 (×2): filled", "2.77 (×2): empty"]}, "charge_correction_eV": 0.79, "nearest_atoms": ["S 0.00 0.00 0.62", "S 1.12 -1.23 1.86", "Ga -0.35 -0.38 -1.59", "S -2.42 -1.43 2.58", "S -0.50 2.21 2.85", "Ga 3.12 -0.24 1.10", "Ga 1.13 2.85 1.45", "S -0.52 1.83 -2.23", "Ga -4.00 -0.34 1.45", "Ga 1.24 2.85 -1.04", "Ga -2.19 2.83 1.54", "Ga -2.37 -3.28 1.35"]}, {"charge": -2, "method": "HSE06", "net_spin_μB": 1, "structure": "One S lies 0.73 Å inwards and 0.49 Å sideways from a site of Ga, with 1 Ga at 2.18 Å. From it, that site's other neighbours are 3 S at 2.70, 3.20 and 3.49 Å.", "largest_moments_μB": ["S 0.44", "S 0.39", "S 0.05"], "Bader_charges_e": ["S -0.72"], "one_electron_levels_in_the_gap_eV": {"HSE06": ["0.02: up, filled, 65% on S, 35% on Ga", "0.08 (×2): up, filled, 64% on S, 36% on Ga", "0.18: up, filled, 65% on S, 35% on Ga", "0.26: up, filled, 66% on S, 34% on Ga", "0.51: up, filled, 87% on S, 13% on Ga", "0.63: up, filled, 84% on S, 16% on Ga", "0.79: up, filled, 91% on S, 9% on Ga", "0.04: down, filled, 65% on S, 35% on Ga", "0.08 (×2): down, filled, 64% on S, 36% on Ga", "0.20: down, filled, 65% on S, 35% on Ga", "0.27: down, filled, 66% on S, 34% on Ga", "0.64: down, filled, 87% on S, 13% on Ga", "0.72: down, filled, 85% on S, 15% on Ga", "2.59: down, empty, 86% on S, 14% on Ga"], "r²SCAN+rVV10 with spin–orbit coupling": ["0.03 (×2): filled", "0.09 (×4): filled", "0.19 (×2): filled", "0.27 (×2): filled", "0.63: filled", "0.75: filled", "0.79: filled", "0.90 (×2): filled", "1.99: empty"]}, "charge_correction_eV": 3.15, "nearest_atoms": ["S 0.00 0.00 0.55", "Ga -0.27 -0.32 -1.59", "S 1.44 -1.41 2.35", "S -2.35 -1.48 2.67", "S -0.39 2.18 2.86", "Ga 1.22 2.72 1.40", "Ga 3.11 -0.37 1.22", "Ga -3.84 -0.40 1.43", "Ga 1.32 2.78 -1.08", "Ga -2.20 -3.28 1.39", "Ga -2.03 2.75 1.47", "S -0.40 1.86 -2.40", "Ga 1.41 -3.36 1.22"], "next_states_found": [{"higher_by_eV": {"HSE06": 0.9}, "net_spin_μB": 1, "structure": "One S lies 0.60 Å inwards and 0.57 Å sideways from a site of Ga, with 1 S at 2.07 Å and 1 Ga at 2.26 Å. From it, that site's other neighbours are 2 S at 3.21 and 3.44 Å. The sheet bends by 0.2 Å across the cell."}]}], "lowest_neutral_shapes_of_the_search": [{"method": "r²SCAN+rVV10, roughly, in the small cell", "above_the_lowest_eV": 0.0, "net_spin_μB": 1, "structure": "One S lies 0.54 Å inwards and 0.76 Å sideways from a site of Ga, with 1 S at 2.07 Å and 1 Ga at 2.34 Å. From it, that site's other neighbours are 2 S at 2.67 and 3.39 Å."}, {"method": "r²SCAN+rVV10, roughly, in the small cell", "above_the_lowest_eV": 0.01, "net_spin_μB": 1, "structure": "One S lies 0.46 Å inwards and 0.18 Å sideways from a site of Ga, with 1 S at 2.07 Å and 1 Ga at 2.32 Å. From it, that site's other neighbours are 2 S at 2.75 and 3.20 Å. The sheet bends by 0.2 Å across the cell."}, {"method": "r²SCAN+rVV10, roughly, in the small cell", "above_the_lowest_eV": 0.49, "net_spin_μB": 3, "structure": "One S lies 0.46 Å inwards from a site of Ga, with 1 Ga at 2.28 Å. From it, that site's other neighbours are 3 S at 2.66 and 2.68 (×2) Å."}, {"method": "r²SCAN+rVV10, roughly, in the small cell", "above_the_lowest_eV": 0.91, "net_spin_μB": 1, "structure": "One S lies 0.23 Å outwards and 1.36 Å sideways from a site of S, with 1 S at 2.11 Å and 2 Ga at 2.28 and 2.52 Å. One S lies 0.46 Å inwards and 0.61 Å sideways from a site of Ga, with 2 Ga at 2.26 and 2.35 Å. From it, that site's other neighbours are 2 S at 2.72 and 3.35 Å. Those two sites are 2.32 Å apart. Of the host's atoms, these have drawn apart: Ga–S from 2.33 to 3.36 Å."}], "run_times": ["r²SCAN+rVV10 single point in our DFT code (48 atoms): 14 s on 4 vCPUs (AMD EPYC).", "r²SCAN+rVV10 rough relaxations of the search, up to eight in turn, in our DFT code, 18 runs (48 atoms): 84 to 2,667 s each on 4 vCPUs (AMD EPYC, Intel Xeon).", "relaxations with a learned potential, and not DFT (48 atoms): 8 s on one shared H100.", "relaxations with the learned potential PET-MAD, and not DFT (48 atoms): 98 s on 16 vCPUs (AMD EPYC).", "r²SCAN+rVV10 single point in our DFT code, 7 runs (144 atoms): 38 to 141 s each on 16 vCPUs (AMD EPYC, Intel Xeon).", "r²SCAN+rVV10 relaxation in our DFT code, 10 runs (144 atoms): 75 to 1,018 s each on 16 vCPUs (AMD EPYC, AMD EPYC 9755, Intel Xeon).", "HSE06 single point in our DFT code (144 atoms): 14 s on one H200.", "HSE06 relaxation in our DFT code, 5 runs (144 atoms): 251 to 2,301 s each on 16 vCPUs (AMD EPYC, Intel Xeon).", "HSE06 relaxation in our DFT code (144 atoms): 15 s on one H100.", "HSE06 relaxation in our DFT code, 7 runs (144 atoms): 12 to 35 s each on one H200.", "HSE06 search for a lower electronic state in our DFT code (144 atoms): 807 s on 32 vCPUs (Intel Xeon).", "r²SCAN+rVV10 search for a lower electronic state in our DFT code, 6 runs (144 atoms): 141 to 636 s each on 16 vCPUs (AMD EPYC, Intel Xeon).", "screened hybrid single point in our DFT code (144 atoms): 35 s on one H200.", "screened hybrid single point with a search for a lower electronic state in our DFT code, 3 runs (144 atoms): 54 to 119 s each on one H100.", "rev-vdW-DF2 single point in our DFT code (144 atoms): 43 s on 16 vCPUs (AMD EPYC).", "rev-vdW-DF2 relaxation with a search for a lower electronic state in our DFT code, 5 runs (144 atoms): 82 to 406 s each on 16 vCPUs (AMD EPYC, Intel Xeon).", "r²SCAN+rVV10 spin–orbit single point in our DFT code (144 atoms): 12 s on one H200.", "r²SCAN+rVV10 spin–orbit single point with a search for a lower electronic state in our DFT code, 2 runs (144 atoms): 41 to 44 s each on one H100.", "HSE06 search for a lower electronic state in our DFT code, 2 runs (144 atoms): 34 to 35 s each on one H200.", "screened hybrid single point with a search for a lower electronic state in our DFT code, 2 runs (144 atoms): 40 to 90 s each on one H200.", "r²SCAN+rVV10 spin–orbit single point with a search for a lower electronic state in our DFT code, 3 runs (144 atoms): 12 to 28 s each on one H200.", "HSE06 search for a lower electronic state in our DFT code, 2 runs (144 atoms): 37 to 40 s each on one H100."]}